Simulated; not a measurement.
{"series": "A film of a tetragonal (P4mm) perovskite-type crystal (001), 17 cation planes thick, ending in AO, at the polar bulk's lattice, between MoO₂-ended SrMoO₃(001) electrodes", "what_changes": "the film", "about": "These values are gathered from the members' own records, and the series may have further members that aren't given here. A pair of members is compared in the methods that have both. The methods disagree on it if two put it in opposite orders, each by more than any stated margin, and it's otherwise too close to tell if one is within that margin. Signs are counted likewise. A percentage is null where the mean size is within the margin. Agreement between methods doesn't show that they're right.", "quantities": [{"quantity": "the electron barrier at the top electrode, with the polarisation pointing towards it, with HSE06's band edges, in eV", "methods_and_checks": ["Each is a shorted, periodic stack at 0 K, relaxed in r²SCAN+rVV10 in VASP from one domain, with interfaces that the learned potential PET-MAD proposed. The other methods are single points on that structure. The electrodes are strained onto the film, by amounts and in cells that can differ between members. An alloy is one ordered arrangement. A stack with an electrode of pure Fe, Co or Ni has collinear spin, and any other has no spin, even if it's magnetic. A barrier is the distance from the Fermi level to the film's band edge, extrapolated to its outermost cations along the straight line of the electrostatic potential at its middle's atoms, whose slope is the field. In a polar (001) fluorite that line is fitted with a tail from each face, which falls to 31% a plane, so its field is the one that the middle would have without the faces' distortions. The values with HSE06's edges are r²SCAN+rVV10's, moved by HSE06's shift of the edge in the film's bulk, so for one bulk their changes are r²SCAN+rVV10's own. These ideal interfaces miss our marks against measured ones, which are rough, oxidised and full of defects. Our 52 barriers with HSE06's edges are a mean of 0.6 eV (28%) off, counting three that we couldn't calculate as wholly wrong, and their changes between electrodes 0.47 eV (94%), with 71% of signs right. In GaN the Fermi level always came out too near the valence band, by up to 1.2 eV. In our own tests, HSE06 in the whole stack differed from its edges alone by a mean of 0.15 eV, and by up to 0.7 (25%). An electrode twice as thick moved two stacks' barriers by up to 0.07 eV (3%), and Quantum ESPRESSO matched VASP's PBEsol barriers to a mean of 0.01 eV (under 1%). Faces of nearly the same energy can have very different barriers, and the search can miss a lower one. Between HfO₂, Hf₀.₅Zr₀.₅O₂ and ZrO₂ on one electrode, beyond the usual shift between those films, 30% of the barriers differed by over 0.25 eV (14% of their mean), and the worst by 2.5 eV, which can reverse the change on switching. So such a difference may come from the face that was found, and not from the film or electrode."]}, {"quantity": "the electron barrier at the top electrode, with the polarisation pointing towards it, in eV", "methods_and_checks": ["Each is a shorted, periodic stack at 0 K, relaxed in r²SCAN+rVV10 in VASP from one domain, with interfaces that the learned potential PET-MAD proposed. The other methods are single points on that structure. The electrodes are strained onto the film, by amounts and in cells that can differ between members. An alloy is one ordered arrangement. A stack with an electrode of pure Fe, Co or Ni has collinear spin, and any other has no spin, even if it's magnetic. A barrier is the distance from the Fermi level to the film's band edge, extrapolated to its outermost cations along the straight line of the electrostatic potential at its middle's atoms, whose slope is the field. In a polar (001) fluorite that line is fitted with a tail from each face, which falls to 31% a plane, so its field is the one that the middle would have without the faces' distortions. These ideal interfaces miss our marks against measured ones, which are rough, oxidised and full of defects. Our 52 barriers with HSE06's edges are a mean of 0.6 eV (28%) off, counting three that we couldn't calculate as wholly wrong, and their changes between electrodes 0.47 eV (94%), with 71% of signs right. In GaN the Fermi level always came out too near the valence band, by up to 1.2 eV. In our own tests, HSE06 in the whole stack differed from its edges alone by a mean of 0.15 eV, and by up to 0.7 (25%). An electrode twice as thick moved two stacks' barriers by up to 0.07 eV (3%), and Quantum ESPRESSO matched VASP's PBEsol barriers to a mean of 0.01 eV (under 1%). Faces of nearly the same energy can have very different barriers, and the search can miss a lower one. Between HfO₂, Hf₀.₅Zr₀.₅O₂ and ZrO₂ on one electrode, beyond the usual shift between those films, 30% of the barriers differed by over 0.25 eV (14% of their mean), and the worst by 2.5 eV, which can reverse the change on switching. So such a difference may come from the face that was found, and not from the film or electrode."]}, {"quantity": "the electron barrier at the top electrode, with the polarisation pointing away from it, with HSE06's band edges, in eV", "methods_and_checks": ["Each is a shorted, periodic stack at 0 K, relaxed in r²SCAN+rVV10 in VASP from one domain, with interfaces that the learned potential PET-MAD proposed. The other methods are single points on that structure. The electrodes are strained onto the film, by amounts and in cells that can differ between members. An alloy is one ordered arrangement. A stack with an electrode of pure Fe, Co or Ni has collinear spin, and any other has no spin, even if it's magnetic. A barrier is the distance from the Fermi level to the film's band edge, extrapolated to its outermost cations along the straight line of the electrostatic potential at its middle's atoms, whose slope is the field. In a polar (001) fluorite that line is fitted with a tail from each face, which falls to 31% a plane, so its field is the one that the middle would have without the faces' distortions. The values with HSE06's edges are r²SCAN+rVV10's, moved by HSE06's shift of the edge in the film's bulk, so for one bulk their changes are r²SCAN+rVV10's own. These ideal interfaces miss our marks against measured ones, which are rough, oxidised and full of defects. Our 52 barriers with HSE06's edges are a mean of 0.6 eV (28%) off, counting three that we couldn't calculate as wholly wrong, and their changes between electrodes 0.47 eV (94%), with 71% of signs right. In GaN the Fermi level always came out too near the valence band, by up to 1.2 eV. In our own tests, HSE06 in the whole stack differed from its edges alone by a mean of 0.15 eV, and by up to 0.7 (25%). An electrode twice as thick moved two stacks' barriers by up to 0.07 eV (3%), and Quantum ESPRESSO matched VASP's PBEsol barriers to a mean of 0.01 eV (under 1%). Faces of nearly the same energy can have very different barriers, and the search can miss a lower one. Between HfO₂, Hf₀.₅Zr₀.₅O₂ and ZrO₂ on one electrode, beyond the usual shift between those films, 30% of the barriers differed by over 0.25 eV (14% of their mean), and the worst by 2.5 eV, which can reverse the change on switching. So such a difference may come from the face that was found, and not from the film or electrode."]}, {"quantity": "the electron barrier at the top electrode, with the polarisation pointing away from it, in eV", "methods_and_checks": ["Each is a shorted, periodic stack at 0 K, relaxed in r²SCAN+rVV10 in VASP from one domain, with interfaces that the learned potential PET-MAD proposed. The other methods are single points on that structure. The electrodes are strained onto the film, by amounts and in cells that can differ between members. An alloy is one ordered arrangement. A stack with an electrode of pure Fe, Co or Ni has collinear spin, and any other has no spin, even if it's magnetic. A barrier is the distance from the Fermi level to the film's band edge, extrapolated to its outermost cations along the straight line of the electrostatic potential at its middle's atoms, whose slope is the field. In a polar (001) fluorite that line is fitted with a tail from each face, which falls to 31% a plane, so its field is the one that the middle would have without the faces' distortions. These ideal interfaces miss our marks against measured ones, which are rough, oxidised and full of defects. Our 52 barriers with HSE06's edges are a mean of 0.6 eV (28%) off, counting three that we couldn't calculate as wholly wrong, and their changes between electrodes 0.47 eV (94%), with 71% of signs right. In GaN the Fermi level always came out too near the valence band, by up to 1.2 eV. In our own tests, HSE06 in the whole stack differed from its edges alone by a mean of 0.15 eV, and by up to 0.7 (25%). An electrode twice as thick moved two stacks' barriers by up to 0.07 eV (3%), and Quantum ESPRESSO matched VASP's PBEsol barriers to a mean of 0.01 eV (under 1%). Faces of nearly the same energy can have very different barriers, and the search can miss a lower one. Between HfO₂, Hf₀.₅Zr₀.₅O₂ and ZrO₂ on one electrode, beyond the usual shift between those films, 30% of the barriers differed by over 0.25 eV (14% of their mean), and the worst by 2.5 eV, which can reverse the change on switching. So such a difference may come from the face that was found, and not from the film or electrode."]}, {"quantity": "the upward polarisation in the film's middle, as a share of the bulk's at the same strain, after relaxing from the upward state", "methods_and_checks": ["Each is a shorted, periodic stack at 0 K, relaxed in r²SCAN+rVV10 in VASP from one domain, with interfaces that the learned potential PET-MAD proposed. The other methods are single points on that structure. The electrodes are strained onto the film, by amounts and in cells that can differ between members. An alloy is one ordered arrangement. A stack with an electrode of pure Fe, Co or Ni has collinear spin, and any other has no spin, even if it's magnetic. The barriers' changes on switching also miss our mark. Eight are a mean of 0.7 eV (130%) from measured ones, which is worse than guessing no change. SrRuO₃'s screening length on BaTiO₃ is 2.1 and 3.4 times two measured ones. An electrode twice as thick moved two stacks' changes by 0.05 eV (14 and 10%). Faces of nearly the same energy can have very different barriers, and the search can miss a lower one. Between HfO₂, Hf₀.₅Zr₀.₅O₂ and ZrO₂ on one electrode, beyond the usual shift between those films, 30% of the barriers differed by over 0.25 eV (14% of their mean), and the worst by 2.5 eV, which can reverse the change on switching. So such a difference may come from the face that was found, and not from the film or electrode."], "members": [{"member": "BaTiO₃", "note": "Its cell has 16 Å², with an electrode strained by up to 0%. It has doubts on the k-mesh. ", "r²SCAN+rVV10": 0.7}, {"member": "KNbO₃", "note": "Its cell has 16 Å², with an electrode strained by up to 0%. It has doubts on the k-mesh. "}, {"member": "PbTiO₃", "note": "Its cell has 15 Å², with an electrode strained by up to 3%. It has doubts on the k-mesh and spin. ", "r²SCAN+rVV10": 0.75}, {"member": "PbZr₀.₅Ti₀.₅O₃", "note": "Its cell has 32 Å², with an electrode strained by up to 0%. Symmetry holds its faces, which may be at a saddle point. It has doubts on the k-mesh and spin. "}]}, {"quantity": "the top electrode's electron barrier with the polarisation pointing away from it, less that with it pointing towards it, in eV", "methods_and_checks": ["Each is a shorted, periodic stack at 0 K, relaxed in r²SCAN+rVV10 in VASP from one domain, with interfaces that the learned potential PET-MAD proposed. The other methods are single points on that structure. The electrodes are strained onto the film, by amounts and in cells that can differ between members. An alloy is one ordered arrangement. A stack with an electrode of pure Fe, Co or Ni has collinear spin, and any other has no spin, even if it's magnetic. A barrier is the distance from the Fermi level to the film's band edge, extrapolated to its outermost cations along the straight line of the electrostatic potential at its middle's atoms, whose slope is the field. In a polar (001) fluorite that line is fitted with a tail from each face, which falls to 31% a plane, so its field is the one that the middle would have without the faces' distortions. A cubic electrode on a perovskite starts from one registry in both polarities, and otherwise each polarity has its own lowest interfaces. A change in their bonding can outweigh the imperfect screening, and reverse the sign. The barriers' changes on switching also miss our mark. Eight are a mean of 0.7 eV (130%) from measured ones, which is worse than guessing no change. SrRuO₃'s screening length on BaTiO₃ is 2.1 and 3.4 times two measured ones. An electrode twice as thick moved two stacks' changes by 0.05 eV (14 and 10%). Faces of nearly the same energy can have very different barriers, and the search can miss a lower one. Between HfO₂, Hf₀.₅Zr₀.₅O₂ and ZrO₂ on one electrode, beyond the usual shift between those films, 30% of the barriers differed by over 0.25 eV (14% of their mean), and the worst by 2.5 eV, which can reverse the change on switching. So such a difference may come from the face that was found, and not from the film or electrode."]}, {"quantity": "the top electrode's effective screening length, in Å", "methods_and_checks": ["Each is a shorted, periodic stack at 0 K, relaxed in r²SCAN+rVV10 in VASP from one domain, with interfaces that the learned potential PET-MAD proposed. The other methods are single points on that structure. The electrodes are strained onto the film, by amounts and in cells that can differ between members. An alloy is one ordered arrangement. A stack with an electrode of pure Fe, Co or Ni has collinear spin, and any other has no spin, even if it's magnetic. A barrier is the distance from the Fermi level to the film's band edge, extrapolated to its outermost cations along the straight line of the electrostatic potential at its middle's atoms, whose slope is the field. In a polar (001) fluorite that line is fitted with a tail from each face, which falls to 31% a plane, so its field is the one that the middle would have without the faces' distortions. The effective screening length is ε₀ times the barrier's change on switching, over the displacement field's. A cubic electrode on a perovskite starts from one registry in both polarities, and otherwise each polarity has its own lowest interfaces. A change in their bonding can outweigh the imperfect screening, and reverse the sign. The barriers' changes on switching also miss our mark. Eight are a mean of 0.7 eV (130%) from measured ones, which is worse than guessing no change. SrRuO₃'s screening length on BaTiO₃ is 2.1 and 3.4 times two measured ones. An electrode twice as thick moved two stacks' changes by 0.05 eV (14 and 10%). Faces of nearly the same energy can have very different barriers, and the search can miss a lower one. Between HfO₂, Hf₀.₅Zr₀.₅O₂ and ZrO₂ on one electrode, beyond the usual shift between those films, 30% of the barriers differed by over 0.25 eV (14% of their mean), and the worst by 2.5 eV, which can reverse the change on switching. So such a difference may come from the face that was found, and not from the film or electrode."]}, {"quantity": "the field along the polarisation, in MV/cm", "methods_and_checks": ["Each is a shorted, periodic stack at 0 K, relaxed in r²SCAN+rVV10 in VASP from one domain, with interfaces that the learned potential PET-MAD proposed. The other methods are single points on that structure. The electrodes are strained onto the film, by amounts and in cells that can differ between members. An alloy is one ordered arrangement. A stack with an electrode of pure Fe, Co or Ni has collinear spin, and any other has no spin, even if it's magnetic. A barrier is the distance from the Fermi level to the film's band edge, extrapolated to its outermost cations along the straight line of the electrostatic potential at its middle's atoms, whose slope is the field. In a polar (001) fluorite that line is fitted with a tail from each face, which falls to 31% a plane, so its field is the one that the middle would have without the faces' distortions. A cubic electrode on a perovskite starts from one registry in both polarities, and otherwise each polarity has its own lowest interfaces. A change in their bonding can outweigh the imperfect screening, and reverse the sign. The barriers' changes on switching also miss our mark. Eight are a mean of 0.7 eV (130%) from measured ones, which is worse than guessing no change. SrRuO₃'s screening length on BaTiO₃ is 2.1 and 3.4 times two measured ones. An electrode twice as thick moved two stacks' changes by 0.05 eV (14 and 10%). Faces of nearly the same energy can have very different barriers, and the search can miss a lower one. Between HfO₂, Hf₀.₅Zr₀.₅O₂ and ZrO₂ on one electrode, beyond the usual shift between those films, 30% of the barriers differed by over 0.25 eV (14% of their mean), and the worst by 2.5 eV, which can reverse the change on switching. So such a difference may come from the face that was found, and not from the film or electrode."]}]}